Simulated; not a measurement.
{"material": "amorphous Ni₅₅N₂₀Al₁₄B₁₁", "family": "amorphous metals", "design": {"base": "Ni", "second": "N", "second_percent": 20, "third": "B", "third_percent": 11, "fourth": "Al", "fourth_percent": 14}, "nominal_atomic_percent": {"Al": 14.0, "B": 11.0, "N": 20.0, "Ni": 55.0}, "method": "One cell of this glass, which learned potentials quenched from the melt and DFT then relaxed. One cell's values scatter about the glass's. Where there is nitrogen, springs keep its atoms from pairing while a cell is hot, so a real melt might lose that nitrogen as gas. So fast a quench leaves more disorder than a real glass has, and the composition may really crystallise or unmix. VASP then calculated the cells in r²SCAN at one k-point, without spin. A cell counts as relaxed if no force is over 0.15 eV/Å. For the moduli, our DFT code relaxed the atoms of this cell further, to a tolerance of 0.01 eV/Å, in r²SCAN at one k-point, at VASP's volume and with spin treated as in VASP. No atom moved by more than 0.06 Å. Our DFT code then relaxed the atoms again under each of six strains, at ±1%. A cell gives no moduli if an atom then moves by over 0.15 Å. One k-point is coarse for a metal, so a finer mesh could move the moduli either way. The moduli are Voigt's averages, an upper bound. Neighbours are counted within the mean of their solid-angle shells (but within 0.4 Å of the sum of their covalent radii for a pair with N, or of B or P with B, Si, P or Ge), and their means are over the atoms. The mean bond length is over all those pairs. The check against measurements used each kind of bond's median instead, and not this mean. The formation energy is from the elements' crystals and molecules, whose runs had their own cutoff and k-meshes, with no correction.", "check_against_measurements": {"summary": "Against measurements on amorphous metals, this method's mean error, and its root-mean-square error in a change, were: density 3% high and 9% (31 cases); Young's modulus 9% low and 17% (58 cases, and 2 with no value). Over amorphous materials of all sorts, they were 1% high and 2% for 50 bond lengths, and 1% high and 13% for 53 coordination numbers. No formation energy or thermal conductivity was compared. Magnetisations were compared almost only for alloys rich in Fe, Co and Ni. The spins start parallel, so a dilute alloy can keep a moment here and really be no ferromagnet, as Co₄₅Y₅₅ did, with 0.12 T. Moduli for which DFT relaxed the atoms under strain, as here, weren't compared with measurements. In those that were, a learned potential proposed how the atoms shift, which relaxes them less fully, and so gives stiffer values. So this record's method is probably further below measured moduli, on average, than that comparison shows.", "properties": {"density": {"bar": "missed, with an error in a change of 9%, against a bar of 5.5% and 80% for predicting no change", "least_change_taken_as_resolved": "10%"}, "Young's modulus": {"bar": "unchecked", "least_change_taken_as_resolved": "22%"}}}, "atoms_in_the_cell": {"Al": 14, "B": 11, "N": 19, "Ni": 54}, "density_g_per_cm3": 6.517, "youngs_modulus_gpa": 122.35, "mean_coordination": 10.122, "mean_bond_length_angstrom": 2.415, "formation_energy_ev_per_atom": -0.234, "bulk_modulus_gpa": 162.555, "shear_modulus_gpa": 44.505, "failures": [], "structure_from_the_learned_potential": {"cubic_cell_side_angstrom": 10.014, "positions_angstrom": {"Al": [[8.107, 5.75, 5.623], [5.734, 5.41, 7.817], [6.779, 8.306, 6.851], [0.75, 0.469, 8.64], [5.438, 2.207, 7.905], [6.226, 3.834, 5.286], [0.293, 7.796, 6.712], [9.323, 5.518, 1.492], [0.568, 8.407, 1.71], [4.088, 8.126, 8.897], [3.702, 1.068, 1.713], [9.787, 2.851, 9.505], [0.67, 4.877, 7.22], [8.326, 6.405, 8.519]], "B": [[6.707, 5.204, 0.519], [0.792, 2.9, 1.558], [1.156, 1.724, 4.692], [0.966, 6.201, 9.709], [7.341, 7.182, 2.18], [8.276, 3.186, 7.256], [2.231, 4.64, 3.895], [7.928, 0.467, 1.185], [3.684, 5.363, 9.501], [6.527, 9.802, 5.021], [3.915, 3.941, 6.32]], "N": [[5.214, 3.822, 6.909], [7.348, 2.321, 8.029], [7.022, 5.203, 9.138], [9.579, 3.654, 1.206], [3.573, 9.939, 6.273], [3.377, 2.334, 8.773], [9.611, 6.459, 9.854], [9.364, 6.19, 6.942], [3.839, 7.003, 5.407], [6.625, 6.468, 6.603], [3.714, 7.279, 2.016], [5.425, 2.51, 4.221], [9.59, 3.472, 7.79], [7.499, 5.895, 1.551], [7.971, 3.802, 5.935], [7.663, 8.205, 8.613], [4.354, 6.274, 8.669], [5.681, 4.247, 0.985], [0.5, 7.562, 4.805]], "Ni": [[9.842, 2.82, 5.854], [2.039, 4.681, 0.219], [6.069, 1.214, 0.982], [1.536, 1.207, 2.706], [5.128, 9.848, 3.234], [2.756, 3.895, 7.991], [8.589, 8.875, 0.127], [4.252, 3.377, 0.097], [1.464, 5.749, 2.366], [0.722, 5.699, 4.669], [5.34, 7.333, 2.746], [4.453, 8.864, 1.047], [0.536, 0.453, 6.225], [6.956, 5.508, 3.414], [2.229, 3.298, 5.519], [8.267, 3.463, 3.995], [2.26, 7.903, 5.248], [6.76, 3.201, 9.731], [0.689, 3.408, 3.594], [9.98, 0.796, 0.935], [2.374, 9.055, 7.478], [8.213, 2.383, 1.801], [2.889, 1.463, 7.166], [2.488, 7.199, 0.664], [2.644, 3.484, 2.189], [8.669, 9.442, 2.711], [4.149, 5.389, 1.558], [9.171, 7.17, 3.54], [5.056, 1.076, 5.436], [5.757, 3.257, 2.526], [4.161, 0.764, 9.428], [8.504, 9.513, 5.286], [6.688, 8.969, 1.673], [0.709, 8.123, 9.167], [2.781, 8.796, 2.791], [8.107, 1.128, 9.288], [2.851, 5.572, 5.963], [5.483, 6.309, 5.05], [9.389, 1.334, 3.928], [2.594, 0.323, 4.824], [4.932, 9.783, 7.429], [7.171, 0.777, 6.777], [7.017, 8.107, 4.085], [6.276, 9.275, 9.306], [0.632, 9.208, 4.019], [3.353, 6.451, 3.698], [2.19, 9.627, 0.403], [4.166, 4.301, 4.131], [2.314, 6.4, 8.265], [2.036, 2.081, 0.08], [8.88, 9.382, 7.731], [4.669, 8.657, 5.256], [6.921, 1.347, 3.736], [3.71, 2.041, 3.765]]}}, "structure_relaxed_by_dft": {"cubic_cell_side_angstrom": 10.006, "positions_angstrom": {"Al": [[8.109, 5.758, 5.66], [5.753, 5.428, 7.838], [6.776, 8.307, 6.836], [0.757, 0.501, 8.601], [5.439, 2.244, 7.935], [6.223, 3.809, 5.307], [0.252, 7.814, 6.633], [9.333, 5.506, 1.51], [0.609, 8.478, 1.7], [4.057, 8.138, 8.875], [3.704, 1.013, 1.731], [9.745, 2.868, 9.502], [0.659, 4.904, 7.225], [8.333, 6.443, 8.541]], "B": [[6.718, 5.225, 0.527], [0.792, 2.874, 1.531], [1.188, 1.726, 4.668], [0.951, 6.23, 9.734], [7.342, 7.179, 2.211], [8.272, 3.212, 7.244], [2.287, 4.569, 3.842], [7.909, 0.436, 1.141], [3.68, 5.345, 9.439], [6.488, 9.823, 5.013], [3.914, 3.945, 6.34]], "N": [[5.215, 3.844, 6.924], [7.344, 2.329, 7.999], [7.056, 5.216, 9.146], [9.57, 3.644, 1.234], [3.617, 9.992, 6.261], [3.412, 2.322, 8.763], [9.597, 6.511, 9.894], [9.355, 6.216, 6.976], [3.823, 6.992, 5.399], [6.617, 6.47, 6.586], [3.734, 7.307, 2.002], [5.363, 2.553, 4.186], [9.583, 3.49, 7.782], [7.512, 5.892, 1.579], [7.954, 3.841, 5.944], [7.641, 8.205, 8.585], [4.378, 6.305, 8.691], [5.679, 4.279, 0.962], [0.502, 7.478, 4.744]], "Ni": [[9.876, 2.811, 5.827], [2.033, 4.692, 0.187], [6.076, 1.218, 1.014], [1.53, 1.155, 2.68], [5.189, 9.835, 3.266], [2.729, 3.882, 7.989], [8.608, 8.854, 0.105], [4.257, 3.425, 0.051], [1.509, 5.688, 2.306], [0.79, 5.634, 4.595], [5.339, 7.305, 2.771], [4.479, 8.837, 1.042], [0.528, 0.472, 6.195], [6.935, 5.504, 3.424], [2.232, 3.315, 5.519], [8.291, 3.452, 4.012], [2.255, 7.87, 5.191], [6.785, 3.19, 9.774], [0.701, 3.371, 3.57], [9.969, 0.792, 0.913], [2.367, 9.08, 7.407], [8.217, 2.335, 1.801], [2.892, 1.485, 7.153], [2.486, 7.208, 0.666], [2.647, 3.449, 2.144], [8.663, 9.4, 2.68], [4.106, 5.374, 1.578], [9.084, 7.087, 3.619], [5.014, 1.107, 5.451], [5.793, 3.281, 2.498], [4.188, 0.774, 9.451], [8.459, 9.555, 5.251], [6.689, 8.926, 1.662], [0.742, 8.16, 9.111], [2.79, 8.78, 2.8], [8.111, 1.121, 9.254], [2.846, 5.575, 6.001], [5.456, 6.285, 5.055], [9.413, 1.322, 3.899], [2.572, 0.276, 4.83], [4.964, 9.796, 7.444], [7.176, 0.818, 6.765], [6.997, 8.121, 4.098], [6.274, 9.255, 9.314], [0.584, 9.18, 4.039], [3.339, 6.403, 3.684], [2.22, 9.632, 0.356], [4.209, 4.273, 4.125], [2.301, 6.382, 8.273], [2.031, 2.099, 0.056], [8.883, 9.378, 7.706], [4.652, 8.651, 5.285], [6.918, 1.413, 3.827], [3.636, 2.031, 3.769]]}}, "run_times": ["melt and quench on the learned potential PET-MAD-S 1.6, 6 runs (98 to 102 atoms): 4,867 to 5,842 s each on 4 vCPUs (AMD EPYC).", "tight r²SCAN relaxation in our DFT code, 6 runs (98 to 102 atoms): 31 to 80 s each on 16 vCPUs (AMD EPYC, Intel Xeon).", "r²SCAN relaxations in our DFT code at a strain of each sign, 30 runs (98 to 102 atoms): 37 to 88 s each on 16 vCPUs (AMD EPYC, Intel Xeon)."]}